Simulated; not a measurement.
{"formula": "NiAu2Zn5", "space_group": "I4/mmm", "property": "orbital make-up of the electronic states", "method": {"name": "r²SCAN, with Löwdin's projections of the states", "program": "our DFT code", "known_error": "In our tests on 61 crystals, our DFT code and VASP agreed within 0.05 eV on a centre and 1 point on a share nine times in ten, but another choice of orbitals often changes a share by 10 to 60% of itself, and typically moves a centre by 0.1 eV, or by 0.3 for an early metal's d and 0.7 for a metal's p."}, "notes": ["Our DFT code projects the states on free atoms' orbitals, made orthogonal by Löwdin's method, and our own script averages over energy, so counts and shares are approximate.", "A shell's centre is the mean energy of the middle 80% of its filled states, over all its element's atoms, and its marks are the means around their 10% and 90% points. Its count includes its share of the bonds, so a formally empty shell has one too.", "In our tests against measurement (in arXiv:1505.05245 and arXiv:2007.11150), r²SCAN put the d states of Zn and Cd 1.6 to 3.2 eV too high.", "Energies are from the Fermi level, and states are counted down to −12 eV, or −17 for Zn 3d. A shell may have gaps between its marks, so its centre is a mean and needn't be a level. Weight in a distant band can pull a mark far out, and the centre too.", "Densities of states are of both spins, and are converged to about 5%, except beside narrow peaks and in dips. Those at the Fermi level are averaged over about 0.1 eV, so beside a steep edge they take in its tail.", "These states are calculated without spin–orbit coupling, which would split Au 5d."], "caution": "Some of these results are doubtful; see the notes after them.", "values": {"filled_shells": {"Ni 3d": {"electrons_per_atom": 9.1, "centre_eV": -1.7, "lower_mark_eV": -3.0, "upper_mark_eV": -0.9}, "Au 5d": {"electrons_per_atom": 9.8, "centre_eV": -5.15, "lower_mark_eV": -7.2, "upper_mark_eV": -3.6}, "Zn 3d": {"electrons_per_atom": 10.0, "centre_eV": -7.88, "lower_mark_eV": -8.5, "upper_mark_eV": -7.1}}, "states_at_the_fermi_level_per_eV_per_atom": 0.24, "mean_states_per_eV_per_atom_in_ranges_from_the_fermi_level": {"−1.5 to 0 eV": 0.52, "−0.3 to 0 eV": 0.27, "0 to 0.3 eV": 0.23, "0 to 1.5 eV": 0.21}, "shares_at_the_fermi_level_percent": {"Ni 3d": 22, "Au 5d": 5, "Zn 3d": 1, "the rest": 71}, "states_at_the_fermi_level_per_eV_per_atom_of_its_element": {"Ni 3d": 0.43, "Au 5d": 0.054, "Zn 3d": 0.005}}, "structure": {"cell": {"a": 4.195, "c": 12.856}, "sites": [["Ni", "2a", 0, 0, 0], ["Au", "4e", 0, 0, 0.2419], ["Zn", "2b", 0, 0, 0.5], ["Zn", "8g", 0, 0.5, 0.1131]], "relaxed_in": "r²SCAN", "starting_structure": "a calculated one from the Alexandria database"}, "ground_state": {"method": "r²SCAN", "program": "our DFT code", "energy_above_hull_meV_per_atom": 57, "magnetic_order": "none"}, "notes_on_the_results": {"notes": ["Within 1.5 eV of the Fermi level the density of states, per eV and atom and averaged over about 0.1 eV, is highest (1.14) at the lower end of that range. Within 1.5 eV of the Fermi level it is lowest (0.19) at +1.05 eV.", "The rest of the states lies in shells that aren't named, such as most elements' outer s, or in no orbital, as between the atoms. At the Fermi level it is so large that the named shells are a poor description. Most metals' empty p shells aren't projected on, so their neighbours' counts and shares take in part of that weight."]}, "run_times": {"this_property": ["Our DFT code, r²SCAN single point with density of states (8 atoms, 9×9×9 k-mesh, 17×17×17 k-mesh for the density of states): 12 s on 16 vCPUs (AMD EPYC)."]}}